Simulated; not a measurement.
{"formula": "Sr4BiSbO", "space_group": "I4mm", "property": "spin–orbit splittings at the band edges", "method": {"name": "r²SCAN with spin–orbit coupling", "program": "dft", "known_error": "In our tests on 11 semiconductors with no atom heavier than tellurium, r²SCAN's split-off energies were typically 5% under the measured ones (in Carrier and Wei, arXiv:cond-mat/0403409), while its gaps are usually too narrow, and its spin splittings have had only one test against measurement (Sakano et al., arXiv:1205.3005)."}, "notes": ["The bands, and so the gap, were made self-consistent with spin–orbit coupling, with no atom moved.", "Coordinates of k are in the reciprocal axes of the conventional cell.", "The remaining notes are on the crystal's structure and ground state.", "Without spin–orbit coupling, the gap in r²SCAN+rVV10 of a compound of Pb, Bi or Po can be far wider than the real one, as it is in PbTe and Bi₂Te₃.", "With spin–orbit coupling a gap in r²SCAN+rVV10 is usually too narrow, so it needn't be nearer the real one than the gap without."], "structure": {"cell": {"a": 4.967, "c": 17.503}, "sites": [["Sr", "2a", 0, 0, 0], ["Sr", "2a", 0, 0, 0.3391], ["Sr", "4b", 0, 0.5, 0.1612], ["Bi", "2a", 0, 0, 0.8021], ["Sb", "2a", 0, 0, 0.5263], ["O", "2a", 0, 0, 0.1493]], "relaxed_in": "r²SCAN+rVV10", "starting_structure": "a calculated one, made by putting other elements into a structure from the Materials Project or the Crystallography Open Database and relaxing it with the learned potential PET-OMat"}, "values": {"r²SCAN_gap_without_the_coupling_eV": 1.33, "r²SCAN_gap_with_the_coupling_eV": 0.96, "valence_top_at": "Γ", "conduction_bottom_at": "zone-boundary point k = (0, 0, 1)", "valence_spin_splitting_meV": 0, "valence_spin_splitting_coefficient_α_eV_Å": "under 0.05", "conduction_spin_splitting_meV": 0, "conduction_spin_splitting_coefficient_α_eV_Å": "under 0.05"}, "ground_state": {"method": "r²SCAN+rVV10", "program": "dft", "energy_above_hull_meV_per_atom": 0, "magnetic_order": "none"}, "notes_on_the_results": {"notes": ["Without the coupling, the valence edge at Γ has three levels within 159 meV. With it, the second pair of levels there lies 126 meV lower than the first, and the third 768 meV lower. The closest fit to one threefold level has a split-off energy of 693 meV. That doesn't count as a value, since without the coupling another level lies 592 meV lower, and the coupling here may be strong enough to mingle the two.", "Without the coupling, the conduction edge isn't a threefold level that lies clear of the other bands, so it gets no split-off energy.", "Spins at the valence edge: the band's two branches lie within 1 meV of each other. Near Γ they have no splitting that is linear in k, or one with a coefficient under 0.05 eV Å. The fit gives about 0.005, which is too small to be resolved here.", "Spins at the conduction edge: the band's two branches lie within 1 meV of each other. Near the zone-boundary point k = (0, 0, 1) they have no splitting that is linear in k, or one with a coefficient under 0.05 eV Å. The fit gives about 0.013, which is too small to be resolved here."]}, "run_times": {"this_property": ["r²SCAN single point, 2 runs (7 atoms): 8 s (75 k-points) and 18 s (243 k-points) on 4 vCPUs (AMD EPYC).", "r²SCAN single point with band energies, 4 runs (7 atoms, 75 k-points): from 7 s (bands at 6 k-points) to 19 s (bands at 50 k-points) on 4 vCPUs, summing to 55 s.", "r²SCAN+SOC single point with band energies (7 atoms, 75 k-points, with a search for the band edges over many further k-points): 23 s on 16 vCPUs (AMD EPYC).", "Together these used 12 vCPU-minutes."]}}